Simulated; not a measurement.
{"film": "amorphous InGaZnO₄", "defect": "one H in an oxygen vacancy", "series": "Single H atoms in oxygen vacancies in amorphous InGaZnO₄, from site to site", "method": "Plane-wave PAW DFT in our DFT code, at the one k-point (¼, ¼, ¼) and at the film's own fixed lattice. r²SCAN found the structures, with the middle of a smooth cutoff at 330 eV in the searches and then at 540 eV. HSE06, DD-PBE0 and HISS are single points at those structures, at 510 eV. DD-PBE0 has 1/ε∞ = 0.276 of exact exchange, by the film's calculated ε∞, and HISS is a double range-separated hybrid. An even number of electrons was relaxed without spin, and then tested for a lower magnetic state in r²SCAN, but in the hybrids only at saddles with a narrow gap. \"HSE06, relaxed\" is no single point, but has each structure converged again in HSE06. At each charge DFT relaxed starting structures about the site, and for a full shell that stayed there a learned potential proposed more. The lowest form at the site was taken, which needn't be the lowest in the cell. Where hops were searched, it then settled, step by step, into any lower minimum that it reaches with its electrons kept, either over less than 0.2 eV or, if that minimum is no hop away, by a way no higher than its lowest hop. Values are for the settled form unless they say otherwise. Only forms with the H on metal were searched, and a hydroxyl beside trapped electrons may lie lower. Further electrons count as the defect's if a metal within 4.2 Å of the H has a good share of them, so their trap may be a new bond beside it. Some starts at −1 moved metals or an O by 1 to 3 Å to make room for one, and how fast such a form arises is unknown. The learned potential followed up only the first round of those starts, and only where that gave a new or lower form. A formation energy has the Fermi level at the conduction edge, counts O from ½O₂ and H from ½H₂ at rest, and has Kumagai and Oba's correction for a charge's images. A level (q/q′) is the Fermi level at which those charges tie. Levels are counted from the same method's conduction edge in the perfect cell, with its atoms at rest, so a negative one is in the gap and a positive one in the band. That edge is at Γ, from a 2×2×2 mesh. Electrons that spread over more than a quarter of the atoms are the band's, and give no value. Atoms' shares and charges, lengths and harmonic wavenumbers are r²SCAN's. A free energy adds the ideal gas and three modes for each atom that comes or goes, and no other change in the film's vibrations or edges. To see whether the glass itself had relaxed, each full shell's form was undone, with any missing O put back in the best of up to 25 holes. A form one hop away wasn't, and may include such a gain. It's the end of one of the lowest few hops, and others may end lower. In, Ga and Zn count as bonded to O within 2.65, 2.35 and 2.5 Å, and to H within 2.45, 2.2 and 2.25. A bond to O is broken or made if it passes that by 0.15 Å on both sides. Coordinates are in Å from the O, the vacant site, the H or the middle of two H.", "film's_making": "The film is modelled by 8 cubic, periodic and stoichiometric cells of 168 atoms, with no surface and no hydrogen of their own. A learned potential cooled each from a melt, at 10 K/ps from 1,900 to 700 K, at no pressure. r²SCAN relaxed the cells to zero pressure, though a cube keeps a shear stress of about 1 GPa, and aged them: it put a vacancy (neutral, and +2) or a proton at each O, or a hydride beside each metal atom, relaxed, undid that and relaxed again, and kept any form that was over 0.04 eV lower with no O–O or metal–metal bond. A wider search can still find lower ones. A sputtered or ALD film isn't made so, and its structure may differ.", "known_errors": "At 34 sites r²SCAN's search was repeated with twice the effort and another seed. Of their 60 forms, 49 kept their energy within 0.05 eV. Seven came out lower, by up to 0.4 eV (about 30% of r²SCAN's gap), and four higher, by up to 0.75. Forms in five compositions were relaxed again in cells eight times as large, in r²SCAN at the lower cutoff and with no new search. Some bare vacancies then gave their electrons to the band, and fell by 0.4 to 1.5 eV (30% of r²SCAN's gap or more), so the small cell can hold forms that a film wouldn't. They were all three neutral ones whose filled level lay within 0.3 eV of the conduction edge, three of 13 from there to 0.7, and seven of nine at +1 within 0.6, but none of 13 deeper forms. With electrons kept at the defect, 39 levels moved by 0.05 eV (root mean square; 4% of that gap), and 81 formation energies by 0.06, but 20 others, in which more than five atoms move over 0.5 Å, by 0.18 (15%). At the same structures, 16 r²SCAN levels differed in VASP by 0.04 eV, and 40 formation energies by 0.07 (root mean squares; 3 and 5% of the gap). From each method's conduction edge, 29 levels lay on average 0.57 eV higher in r²SCAN than in the RPA with G₀W₀'s edge, and 0.40 higher in HSE06 (19 and 14% of G₀W₀'s gap). DD-PBE0's and HISS's differed from the RPA's by 2 and 5% of it (root mean squares), though their gaps are 17% wider. Those tests were made before starts that rearrange the film were added at −1. With about twice the starts, that form's energy then stayed within 0.05 eV at 11 of 16 sites, fell at two, by up to 0.7 eV (about half of r²SCAN's gap), and rose at three, by up to 0.5. In cells eight times as large, 20 forms with two electrons trapped beside one H were relaxed again too. Five of the nine whose filled level lay over r²SCAN's conduction edge or within 0.3 eV of it gave them to the band, but none of 11 deeper ones. With their electrons kept, their levels moved by 0.05 eV (root mean square; 3% of r²SCAN's gap). ", "lab_check": "We found no measured thermodynamic level or formation energy of this defect in an amorphous film, so those and their trends with composition are unchecked. In crystalline ZnO, r²SCAN makes H on an O site a shallow donor, as is observed. Five of hydrogen's harmonic wavenumbers in crystalline ZnO and In₂O₃ were 5.3% from measured ones in r²SCAN (root mean square, with the stretches' anharmonicity taken out), which just misses our bar of 5%. This defect's two were 8% low and 5% high. HSE06's gap of amorphous InGaZnO₄ is 21% under measured ones, and DD-PBE0's and HISS's are 8 to 9% over.", "cell": {"atoms": "In24 Ga24 Zn24 O96", "side_Å": 12.75, "film's_density_g/cm³": 5.84}, "site": "cell 6, site 119 (In3Zn), an O that was chosen at random, apart from its cell's others", "that_O_in_the_perfect_film": {"its_metals_(and_how_many_O_each_has)": "Zn at 1.91 Å (4 O), In at 2.16 Å (6 O), In at 2.16 Å (6 O), In at 2.29 Å (6 O)", "Bader_charge_e": -1.3, "electron's_potential_energy_over_the_mean_at_O_eV": 0.02, "atoms_within_3.5_Å_xyz": "O 0.00 0.00 0.00; Zn 0.26 -0.30 1.87; In -0.28 -1.47 -1.56; In -1.63 1.39 -0.31; In 1.66 1.57 -0.17; O 0.00 2.47 -1.16; O 1.85 0.92 1.79; O -1.52 0.22 -2.33; O -1.65 -2.49 -0.05; O 2.18 0.63 -2.00; Zn 0.30 1.22 -2.79; O 0.84 -2.16 2.05; O 1.31 -2.67 -0.98; O -1.49 2.40 1.56; Ga 2.11 -2.42 0.66; O -3.31 0.16 -0.39; O 3.24 -1.02 0.58; O -0.82 0.02 3.40"}, "cell's_gap_eV": {"r²SCAN": 1.39, "HSE06": 2.47, "DD-PBE0": 3.43, "HISS": 3.43, "HSE06, relaxed": 2.52}, "calculated_static_permittivity_in_the_correction": 13.1, "charges": [{"charge": "+1", "starting_structures": "25", "hydrogen_is": "H on metal", "hydrogen": [{"nearest_O_Å": 2.629, "its_metals": "Zn at 1.63 Å (3 O), In at 2.09 Å (5 O), In at 2.44 Å (5 O)", "Bader_charge_e": -0.48}], "from_the_chosen_site_Å": 0.37, "film's_change": {"furthest_move": "In by 0.26 Å"}, "atoms_within_3.5_Å_xyz": "H 0.00 0.00 0.00; Zn 0.50 -0.18 1.54; In -1.41 1.48 -0.45; In -0.02 -1.53 -1.90; O -1.16 0.24 -2.35; O 2.09 1.01 1.47; O -1.33 -2.42 -0.31; O 0.26 2.47 -1.28; In 2.06 1.88 -0.41; O 1.11 -2.02 1.79; O -1.24 2.49 1.37; O -3.05 0.23 -0.59; O -0.49 0.12 3.14; O 1.60 -2.54 -1.21; Zn 0.57 1.27 -2.98; O 2.43 0.72 -2.15; Zn -0.62 -2.94 1.46; Ga 2.41 -2.32 0.44", "H's_wavenumbers_cm⁻¹": [1579, 802, 603], "formation_energy_eV": {"r²SCAN": 3.31, "HSE06": 3.3, "DD-PBE0": 3.72, "HISS": 3.92, "HSE06, relaxed": 3.32}, "of_which_the_images'_correction_in_r²SCAN_eV": 0.11, "to_add_for_a_free_energy_eV": {"for its O, against 0.2 bar of O₂": {"100 °C": -0.39}, "for its H, against 0.05 bar of H₂": {"100 °C": 0.3}, "note": "Those two gases can't be in equilibrium together. In H₂, water sets a far lower potential for O, which wasn't calculated."}}, {"charge": "0", "starting_structures": "7, of which 6 gave electrons to the conduction band", "hydrogen_is": "H on metal", "hydrogen": [{"nearest_O_Å": 2.703, "its_metals": "Zn at 1.64 Å (3 O), In at 1.98 Å (5 O)", "Bader_charge_e": -0.49}], "trapped_electrons": {"of_the_highest_filled_level": "Ga with 3 O has 35% (and gains 0.54 e), Zn with 4 O has 6% (and gains 0.08 e)", "closest_of_those_metals": "Ga–Zn at 2.92 Å, against 4.52 in the perfect film"}, "from_the_chosen_site_Å": 0.48, "film's_change": {"furthest_move": "Ga by 2.01 Å", "move_over_0.5_Å": "1 Ga and 1 Zn", "bonds_broken": "2 Ga–O and 1 Zn–O", "bonds_made": "1 Ga–O and 1 Zn–O"}, "trapped_electrons'_Kohn–Sham_level_eV": {"r²SCAN": -0.17, "HSE06": -0.68, "DD-PBE0": -1.53, "HISS": -1.25, "HSE06, relaxed": -0.75}, "formation_energy_eV": {"r²SCAN": 6.82, "HSE06": 6.66, "DD-PBE0": 6.7, "HISS": 6.99, "HSE06, relaxed": 6.63}}, {"charge": "−1", "starting_structures": "81, of which 52 gave electrons to the conduction band, 3 trapped their charge elsewhere in the film and 7 went to another place or bonding", "hydrogen_is": "H on metal", "hydrogen": [{"nearest_O_Å": 2.474, "its_metals": "In at 1.83 Å (5 O), In at 2.15 Å (5 O)", "Bader_charge_e": -0.49}], "trapped_electrons": {"of_the_highest_filled_level": "Zn with 3 O has 21% (and gains 0.51 e), In with 5 O has 18% (and gains 0.58 e)", "closest_of_those_metals": "Zn–In at 2.61 Å, against 3.34 in the perfect film"}, "from_the_chosen_site_Å": 0.97, "film's_change": {"furthest_move": "Zn by 0.43 Å", "bonds_made": "1 In–O"}, "atoms_within_3.5_Å_xyz": "H 0.00 0.00 0.00; In -0.91 -1.13 -1.12; In 1.03 1.86 0.28; Zn -0.82 0.21 2.20; O 1.52 1.10 -1.61; O 0.62 -2.42 -0.51; Ga 1.34 -2.00 1.13; O 2.50 -0.62 1.03; O 1.03 1.28 2.26; O -2.19 0.57 -1.66; Zn -0.51 1.62 -2.24; O -0.72 2.72 -0.50; In -2.33 1.60 0.58; O 0.05 -1.59 2.48; O -0.23 -0.25 -3.11; O -2.34 -2.08 0.43", "H's_wavenumbers_cm⁻¹": [1430, 767, 712], "trapped_electrons'_Kohn–Sham_level_eV": {"r²SCAN": 0.26, "HSE06": -0.23, "DD-PBE0": -1.06, "HISS": -0.7, "HSE06, relaxed": -0.35}, "formation_energy_eV": {"r²SCAN": 5.46, "HSE06": 5.06, "DD-PBE0": 4.73, "HISS": 5.16, "HSE06, relaxed": 5.02}, "of_which_the_images'_correction_in_r²SCAN_eV": 0.09, "to_add_for_a_free_energy_eV": {"for its O, against 0.2 bar of O₂": {"100 °C": -0.39}, "for its H, against 0.05 bar of H₂": {"100 °C": 0.3}, "note": "Those two gases can't be in equilibrium together. In H₂, water sets a far lower potential for O, which wasn't calculated."}}], "level_(+1/−1)_from_the_conduction_edge_eV": {"r²SCAN": 1.08, "HSE06": 0.88, "DD-PBE0": 0.5, "HISS": 0.62, "HSE06, relaxed": 0.85}, "stable_charge_at_the_conduction_edge,_before_any_hop": {"r²SCAN": "+1", "HSE06": "+1", "DD-PBE0": "+1", "HISS": "+1", "HSE06, relaxed": "+1"}, "those_methods_agree_on_it": true, "formation_energy_of_this_site's_vacancy_with_no_H,_before_any_settling_elsewhere,_by_charge_eV": {"+2": {"r²SCAN": 4.41, "HSE06": 4.59, "DD-PBE0": 5.45, "HISS": 5.71, "HSE06, relaxed": 4.62}, "0": {"r²SCAN": 3.89, "HSE06": 3.65, "DD-PBE0": 3.72, "HISS": 4.14, "HSE06, relaxed": 3.64}}, "energy_of_filling_it_from_H₂,_for_each_H,_with_electrons_at_the_conduction_edge_eV": {"from charge 0 to +1": {"r²SCAN": -0.58, "HSE06": -0.35, "DD-PBE0": 0.0, "HISS": -0.22, "HSE06, relaxed": -0.33}, "from charge +2 to +1": {"r²SCAN": -1.1, "HSE06": -1.29, "DD-PBE0": -1.72, "HISS": -1.79, "HSE06, relaxed": -1.3}}, "notes": ["At charge 0, in r²SCAN, the highest filled level lies over the conduction edge or within 0.6 eV of it, so in a larger cell the band may take its electrons.", "At charge 0, the form given is a separate and much higher structure, and not the lowest charge's form with one electron fewer, so no level is taken from it.", "At charge −1, in r²SCAN and HSE06, the highest filled level lies over the conduction edge or within 0.3 eV of it, so in a larger cell the band may take its electrons."], "note_on_the_runs": "A run of rough relaxations has up to four, with the time of all and the steps of the longest.", "run_times": ["rough r²SCAN relaxations of a search, in our DFT code, 13 runs (168 atoms): 55 to 328 s each on 8 vCPUs (AMD EPYC).", "relaxations with a learned potential, and not DFT, 2 runs (168 atoms): 6 to 7 s each on one shared H100.", "rough r²SCAN relaxations of a search, in our DFT code, 26 runs (168 atoms): 53 to 2,183 s each on 4 vCPUs (AMD EPYC, Intel Xeon).", "r²SCAN relaxation and single point, in our DFT code, 3 runs (168 atoms): 228 to 303 s each on 8 vCPUs (AMD EPYC, Intel Xeon).", "single points in HSE06, DD-PBE0, HISS, with the search for lower states, in our DFT code, 2 runs (168 atoms): 39 to 42 s each on one H200.", "HSE06 relaxation and single point, in our DFT code, 2 runs (168 atoms): 20 to 27 s each on one H200.", "r²SCAN force constants by finite differences, in our DFT code, 3 runs (168 atoms): 227 to 246 s each on 8 vCPUs (AMD EPYC, Intel Xeon).", "single points in HSE06, DD-PBE0, HISS, with the search for lower states, in our DFT code, 2 runs (168 atoms): 46 to 152 s each on one H100.", "HSE06 relaxation and single point, in our DFT code, 2 runs (168 atoms): 30 to 59 s each on one H100.", "the molecule O₂ in each method, in our DFT code (2 atoms): 231 s on 8 vCPUs (AMD EPYC).", "the molecule H₂ in each method, in our DFT code (2 atoms): 114 s on 8 vCPUs (AMD EPYC).", "r²SCAN relaxation and single point, in our DFT code (168 atoms): 17 s on one H100.", "single points in r²SCAN, HSE06, DD-PBE0, HISS, with the search for lower states, in our DFT code (168 atoms): 146 s on one H100.", "single points in HSE06, with the search for lower states, in our DFT code (168 atoms): 40 s on one H100."]}